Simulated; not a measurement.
{"formula": "SrSn3Se4", "space_group": "Cmmm", "property": "phonon spectrum", "method": {"name": "harmonic phonons by finite displacements in r²SCAN+rVV10", "program": "Our DFT code for the forces and phonopy 4.13 for the interpolation, with our own scripts for the force constants and sums", "known_error": "In our tests of r²SCAN, 11 of 136 crystals with a measured structure had an imaginary mode, and in 7 crystals whose lowest mode was at 20i to 73i cm⁻¹, VASP's lay within 9 cm⁻¹ of it."}, "notes": ["The force constants are from frozen waves at 6 distinct wavevectors, on a superlattice that is at least 8 Å across.", "The electrons are smeared by 0.15 eV, which weakens any anomaly that comes from the Fermi surface.", "The zone's boundary is listed only where a wave doubles the cell.", "In a metal an imaginary mode can depend on the functional: in our test on a compound without moments, one of about 70i cm⁻¹ in r²SCAN was a real 75 in PBEsol.", "The k-points can move a metal's low modes far: in our tests a denser mesh raised one by half in one metal, and made a large imaginary one real in another.", "The dispersion's lines are in the reciprocal axes of the conventional cell, and run from Γ up to the wave that doubles the primitive cell. A point with * is interpolated, which is least sure for the lowest branches, and can make a real mode imaginary. On a superlattice under 10 Å across, a low mode with * can be off by half or more, as one was in our test of HfVGe.", "A negative frequency is an imaginary one.", "Wavevectors q are in the reciprocal axes of the conventional cell. After ≡ comes the shortest equivalent one.", "The values leave out spin–orbit coupling.", "The remaining notes are on the crystal's structure and ground state.", "The ground state's two gaps alone don't show whether spin–orbit coupling has inverted the bands."], "caution": "Some of these results are doubtful; see the notes after them.", "structure": {"cell": {"a": 8.596, "b": 12.148, "c": 4.289}, "sites": [["Sr", "2a", 0, 0, 0], ["Sn", "2b", 0.5, 0, 0], ["Sn", "4f", 0.25, 0.25, 0.5], ["Se", "4h", 0.2542, 0, 0.5], ["Se", "4i", 0, 0.2523, 0]], "relaxed_in": "r²SCAN+rVV10", "starting_structure": "a calculated one from the Alexandria database"}, "values": {"has_imaginary_modes": true, "most_imaginary_frequency_cm-1": -68, "most_imaginary_at": "Γ", "highest_frequency_cm-1": 183, "optical_frequencies_at_gamma_cm-1": [-68, -60, -59, 50, 50, 56, 57, 59, 62, 78, 109, 112, 128, 132, 133, 133, 133, 142, 149, 153, 157], "frequencies_at_zone_boundary_cm-1": {"q = (1, 0, 1/2)": [-66, -58, -56, 48, 50, 52, 54, 54, 58, 60, 63, 79, 81, 109, 113, 128, 130, 131, 133, 133, 143, 148, 155, 159], "q = (1, 0, 0) ≡ (0, 1, 0)": [-65, -48, -37, 37, 39, 40, 40, 54, 57, 57, 58, 86, 92, 110, 112, 113, 129, 131, 132, 141, 146, 149, 153, 156], "q = (0, 0, 1/2)": [-62, -47, -39, 45, 56, 57, 58, 69, 69, 69, 73, 88, 89, 110, 111, 111, 111, 129, 132, 142, 143, 145, 150, 155], "q = (1/2, 1/2, 0)": [40, 41, 44, 51, 56, 56, 73, 76, 77, 86, 87, 87, 90, 93, 98, 105, 109, 113, 127, 130, 152, 158, 169, 182], "q = (1/2, 1/2, 1/2)": [46, 51, 52, 55, 57, 67, 70, 83, 83, 85, 87, 90, 96, 100, 103, 104, 106, 107, 115, 125, 138, 155, 163, 166]}, "dispersion_cm-1": {"(ζ, 0, 0)": {"ζ = 0": [-68, -60, -59, 0, 0, 0, 50, 50, 56, 57, 59, 62, 78, 109, 113, 128, 132, 133, 133, 133, 142, 149, 153, 157], "ζ = 1/4*": [-34, -27, -22, 33, 40, 54, 55, 58, 58, 64, 65, 66, 66, 107, 109, 120, 120, 125, 132, 144, 149, 151, 156, 175], "ζ = 1/2*": [-27, 36, 49, 50, 50, 52, 63, 65, 73, 76, 87, 90, 92, 95, 105, 109, 115, 119, 132, 144, 152, 156, 165, 181], "ζ = 3/4*": [-23, 23, 34, 44, 45, 49, 50, 52, 54, 63, 63, 93, 94, 97, 107, 115, 120, 127, 137, 139, 148, 148, 164, 171], "ζ = 1": [-65, -48, -37, 37, 39, 40, 40, 54, 57, 57, 58, 86, 92, 110, 112, 113, 129, 131, 132, 141, 146, 149, 153, 156]}, "(0, ζ, 0)": {"ζ = 0": [-68, -60, -59, 0, 0, 0, 50, 50, 56, 57, 59, 62, 78, 109, 113, 128, 132, 133, 133, 133, 142, 149, 153, 157], "ζ = 1/4*": [-59, -57, -50, 8, 12, 33, 49, 50, 55, 56, 61, 62, 88, 103, 112, 123, 124, 131, 132, 134, 142, 147, 153, 164], "ζ = 1/2*": [-57, -54, 16, 23, 33, 46, 47, 50, 55, 60, 61, 73, 85, 108, 111, 111, 117, 129, 132, 134, 142, 151, 152, 167], "ζ = 3/4*": [-60, -50, -31, 31, 32, 44, 46, 55, 58, 64, 65, 80, 82, 110, 111, 114, 124, 131, 133, 136, 141, 150, 153, 162], "ζ = 1": [-65, -48, -37, 37, 39, 40, 40, 54, 57, 57, 58, 86, 92, 110, 112, 113, 129, 131, 132, 141, 146, 149, 153, 156]}, "(0, 0, ζ)": {"ζ = 0": [-68, -60, -59, 0, 0, 0, 50, 50, 56, 57, 59, 62, 78, 109, 113, 128, 132, 133, 133, 133, 142, 149, 153, 157], "ζ = 1/8*": [-66, -46, -31, 16, 29, 44, 55, 58, 58, 61, 62, 71, 76, 104, 107, 121, 125, 129, 131, 132, 144, 148, 152, 156], "ζ = 1/4*": [-62, 23, 31, 42, 45, 46, 67, 68, 72, 75, 79, 83, 85, 94, 105, 112, 113, 115, 124, 128, 145, 146, 150, 156], "ζ = 3/8*": [-60, -27, -20, 45, 46, 52, 66, 70, 72, 75, 76, 97, 98, 101, 102, 106, 111, 124, 125, 137, 143, 145, 146, 158], "ζ = 1/2": [-62, -47, -39, 45, 56, 57, 58, 69, 69, 69, 73, 88, 89, 110, 111, 111, 111, 129, 132, 142, 143, 145, 150, 155]}}, "density_of_states": {"bin_width_cm-1": 10, "percent_of_modes": [0, 1, 2, 3, 6, 10, 9, 7, 6, 7, 8, 8, 8, 3, 5, 7, 4, 1, 0], "percent_imaginary": 4.2}, "mean_frequency_cm-1": null, "zero_point_energy_meV_per_atom": null, "vibrational_entropy_J_per_K_mol_atoms": null, "isochoric_heat_capacity_J_per_K_mol_atoms": null}, "ground_state": {"method": "r²SCAN+rVV10", "program": "our DFT code", "energy_above_hull_meV_per_atom": 63, "magnetic_order": "none"}, "notes_on_the_results": {"notes": ["The imaginary modes weren't calculated again with more k-points, although too few can make one where the bands are steep.", "There are imaginary modes at 4 of the 6 wavevectors that were calculated. The lowest calculated mode is 68i cm⁻¹ at Γ. It has 59% of its kinetic energy on Se and 41% on Sn, and moves the atoms mostly along b. Se moves furthest. So the crystal, as calculated, would distort at 0 K, unless zero-point motion prevents it. Heat can make such a structure stable, which harmonic phonons can't show.", "The sums over the modes don't count as values, since they need every mode to be real. With every imaginary mode, which is 4.2% of all, taken as a real one of the same size, the sums over the zone give a mean frequency of 92 cm⁻¹, a zero-point energy of 17.1 meV per atom, and at 298 K an entropy of 48.6 and a heat capacity of 24.5 J/(K·mol of atoms).", "It's calculated as a metal, without LO–TO splitting, so if the real crystal has a gap, the top of each band of modes may be too low.", "The remaining notes are on the crystal's structure and ground state.", "Another structure of this formula, one from OQMD in space group Pm, lies 32 meV per atom below the crystal.", "The ground state's bands, in r²SCAN+rVV10, touch or overlap only slightly, and that functional can close a real gap."]}, "run_times": {"this_property": ["Our DFT code, r²SCAN+rVV10 single point (8 atoms, 384 k-points): 30 s on 4 vCPUs (Intel Xeon).", "Our DFT code, r²SCAN+rVV10 single point, 40 runs: from 15 s (8 atoms, 384 k-points) to 2.1 min (16 atoms, 192 k-points) on 16 vCPUs, summing to 44 min.", "phonopy, phonon spectrum and thermal properties from given force constants (8 atoms): 1 s on 4 vCPUs (AMD EPYC).", "phonopy, phonon density of states from given force constants (8 atoms): 1 s on 4 vCPUs (AMD EPYC).", "phonopy, phonon dispersion from given force constants (8 atoms): 1 s on 4 vCPUs (AMD EPYC).", "Together these used 12 vCPU-hours."]}}